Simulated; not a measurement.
{"property": "capture of carriers at a defect's level", "host": "α-Al₂O₃", "formula": "Al2O3", "space_group": "R-3c", "defect": "Ge on a site of Al next to La on a site of Al", "symbol": "Ge_Al–La_Al", "level": "(-2/-3)", "series": ["Capture at the levels of Ge_Al–La_Al in α-Al₂O₃", "Capture at the (-2/-3) level of Ge_Al in α-Al₂O₃, alone and with a neighbouring defect", "Capture at the (-2/-3) level of La_Al in α-Al₂O₃, alone and with a neighbouring defect"], "method": "Every value is calculated by DFT, and not measured, in our plane-wave PAW DFT code. Each is under its method's name: the screened hybrid HSE06; DD-r²SCAN, which is r²SCAN with a share of 1/ε∞ = 0.322 of unscreened exact exchange; the middle-range hybrid HISS; or plain r²SCAN, whose gap is too narrow. The cell has 190 sites, on r²SCAN's lattice, with one mean-value k-point and smooth cutoffs centred on 510 eV (HSE06 and HISS) and 540 eV (DD-r²SCAN and r²SCAN). Each charge's start came from a search of many sites, shapes and spins in r²SCAN and HSE06, on an earlier build. HSE06 relaxed those starts. To find two states that a downhill path joins, one charge's structure is then given the other charge and relaxed. Each method relaxed both states at those spins, and followed each along the line through the minima, with closed shells kept unpolarised. Lower electronic states were searched for at both minima's structures, and not at the other points. The points take a looser SCF tolerance than the default, which moved a test's energy by under 0.2 meV. Where the carrier leaves its orbital on the defect, the difference of the two curves is extended as a straight line. Levels have Kumagai and Oba's correction (Phys. Rev. B 89, 195205), and count from that method's own band edges. The ions beyond the cell are added, as a second vibration that a point charge displaces, to the relaxation energies, Huang–Rhys factors, light, barriers and cross-sections. Cross-sections follow Alkauskas, Yan and Van de Walle (Phys. Rev. B 90, 075202), on each method's anharmonic curves. All take HSE06's electron–phonon coupling with the bands within 26 meV of the edge, uncorrected for the cell's charge, and a point charge's Sommerfeld factor at HSE06's harmonic mean mass. That analysis is by our own code. There is no spin–orbit coupling, dispersion term, vibrational entropy or narrowing of the gap by vibrations.", "lab_check": {"result": "This kind missed most of the marks that were set before it was compared with measurements. Only its levels passed. The figures are HSE06's, mostly for Si, Ge and GaN, and no gate oxide or silicon nitride was checked.", "levels": "Passed in HSE06 and DD-r²SCAN, and missed in the other two. 55 of 57 were found, and missed by 0.13 eV on average (10% of the gap), and by up to 0.67. DD-r²SCAN's missed by 0.13, HISS's by 0.18 and r²SCAN's by 0.28. Differences within a host missed by 0.14 eV, which is 90% of their mean size, though those over 0.2 eV had the right sign in 93% of pairs. The only three in oxides (Ga₂O₃ and ZnO) were all about 0.4 eV too shallow (34 to 71% of their depth). HSE06's gaps of GaN and AlN are 8% too narrow, and the other hybrids' 5 to 16% too wide. Oxides' gaps may be further off.", "relaxation_energies": "Missed. 20 were too large by 0.17 eV on average (53% of the measured mean), as an offset and not a factor, and the other hybrids' were larger still. In GaN about 0.07 eV of that comes from how the measured ones are defined. Changes within a host were good to 28%, and those over 0.1 eV had the right sign in 96% of pairs. Ten phonon energies were 37% too low, largely as they leave out the ions beyond the cell.", "light": "Missed. All 16 energies were too low, by 0.45 eV on average (17%; DD-r²SCAN's missed by 12% and HISS's by 11%) and by up to 1.3 in ZnO, though changes over 0.2 eV within a host all had the right sign. Ten widths in GaN were within 11% on average, but their order was unreliable.", "cross_sections": "Missed badly. 30 of 44 got a value. The 16 that release under three times their relaxation energy were off by a median factor of 10, and by up to 10⁵. The other 14 were off by a median factor of about 6,000, and by up to 10¹⁰ or more, nearly all too low, as were all 7 at attractive centres.", "barriers": "Missed. The cross-sections' own had a value for only 11, which missed by 0.02 eV on average, or as much as their size. Of the 16 classical barriers on the curves, 8 were under 0.1 eV, and the rest were 0.12 to 2.3 eV. So a high barrier or a small cross-section here doesn't show that the real capture is slow."}, "known_error": "A random sample, of 69 levels of 25 defects, was repeated in HSE06 in a cell about twice as large, at one k-point. In gaps over 2 eV the levels moved by 0.3% of the gap on average, the relaxation energies by 1.5% of their mean and the barriers by 5% of theirs. In narrower gaps those were 1.3%, 7% and 27%, the last mostly in a few cases. Cross-sections typically moved under twofold, but at worst by over 10⁵ (in Ge). By the later, fuller set of those repeats, about one in nine distances between the minima, and one in seven Huang–Rhys factors, moved by 10% or more. Searching 26 crossings in all coordinates changed their barriers by about 20% of their mean, and lowered 5 by over 0.1 eV. In a small cell, VASP's HSE06 repeated 172 sums of the two relaxation energies to 0.3% of their mean in the wider gaps, and to 0.5% in the narrower. In one more it ended in another electronic state, and was 55% higher. A barrier that rests on an extended curve is rough. Searching 61 defects again, with three times the random moves, found a lower state at 7 of their 183 stable charges (4%).", "definitions": "Q is the mass-weighted distance along the straight line from the higher charge's minimum (x = 0) to the lower's (x = 1). A charge's relaxation energy is its energy at the other's structure above its own minimum. Its phonon energy is from the cell's curvature along Q about that minimum, and its Huang–Rhys factor counts the phonons in its relaxation. A barrier on the curves is the least classical energy at which the two states meet, with the carrier at its band's edge. Tunnelling or a crossing off the line can make a real activation energy far lower, and a repulsive centre's field adds to it. Marcus's is (released − λ)²/4λ, for the mean relaxation energy λ, where the two are within twofold. A capture is inverted if it releases more than the final charge's relaxation energy. Light's energies are vertical ones, between the level and that band's edge. They're given where they lie in the gap and both charges keep the carrier on the defect, and don't show that it glows. A width is at half height, for a Gaussian. It takes one vibration along the line for all those in the cell, and so is narrower than they would give wherever soft and stiff ones both take part. A cross-section is for direct capture by many phonons alone, into one final structure, and is the coefficient over √(3kT/m), with the density-of-states mass. It leaves out capture through excited or hydrogen-like states, other vibrations, Auger capture and light, so a real one can be far larger. The carrier is taken to be in its band, though many oxides trap holes by themselves. A host's atom between the sites, with an empty site beside it, has sometimes just swung aside by about 1 Å, with its bonds whole. A small v is a vacancy.", "notes_with_values_in_HSE06_unless_they_name_another_method": ["Some of these results are doubtful; see the notes after them."], "band_gap_eV": {"HSE06": 8.11, "DD-r²SCAN": 10.15, "HISS": 9.45, "r²SCAN": 7.15}, "level_above_valence_band_eV": {"HSE06": 7.32, "DD-r²SCAN": 8.43, "HISS": 7.98, "r²SCAN": 6.59}, "distance_between_the_minima_u½Å": {"HSE06": 3.0, "DD-r²SCAN": 3.12, "HISS": 3.14, "r²SCAN": 3.03}, "longest_move_of_an_atom_Å": {"HSE06": 0.42, "DD-r²SCAN": 0.46, "HISS": 0.47, "r²SCAN": 0.42}, "part_of_each_relaxation_energy_from_ions_beyond_the_cell_eV": 0.39, "states": [{"charge": -2, "net_spin_μB": 1, "structure_in_HSE06": "One La lies 0.48 Å from a 6-fold site of Al, with 8 O at 2.07 to 2.95 Å. One Ge lies 0.81 Å from a 6-fold site of Al, with 3 O at 2.01 to 2.08 Å. Those two atoms are 2.92 Å apart.", "relaxation_energy_eV": {"HSE06": 1.5, "DD-r²SCAN": 1.62, "HISS": 1.63, "r²SCAN": 1.47}, "phonon_energy_meV": {"HSE06": 35, "DD-r²SCAN": 37, "HISS": 37, "r²SCAN": 35}, "Huang_Rhys_factor": {"HSE06": 35.0, "DD-r²SCAN": 36.0, "HISS": 37.0, "r²SCAN": 35.0}}, {"charge": -3, "net_spin_μB": 0, "structure_in_HSE06": "One La lies 0.50 Å from a 6-fold site of Al, with 8 O at 2.07 to 2.97 Å. One Ge lies 0.88 Å from a 6-fold site of Al, with 3 O at 2.02 to 2.09 Å and 1 Al at 2.44 Å. Those two atoms are 2.82 Å apart.", "relaxation_energy_eV": {"HSE06": 1.54, "DD-r²SCAN": 1.7, "HISS": 1.71, "r²SCAN": 1.48}, "phonon_energy_meV": {"HSE06": 40, "DD-r²SCAN": 43, "HISS": 43, "r²SCAN": 40}, "Huang_Rhys_factor": {"HSE06": 32.0, "DD-r²SCAN": 34.0, "HISS": 34.0, "r²SCAN": 31.0}}], "electron_capture": {"reaction": "Ge_Al–La_Al(-2) + e⁻ → Ge_Al–La_Al(-3)", "centre": "repulsive", "energy_released_eV": {"HSE06": 0.79, "DD-r²SCAN": 1.72, "HISS": 1.47, "r²SCAN": 0.56}, "barrier_on_the_curves_eV": {"DD-r²SCAN": 0.0, "HISS": 0.01}, "Marcus's_barrier_eV": {"HSE06": 0.09, "DD-r²SCAN": 0.0, "HISS": 0.01, "r²SCAN": 0.14}, "absorbed_light_that_frees_the_carrier_eV": {"HSE06": 2.29, "DD-r²SCAN": 3.33, "HISS": 3.1, "r²SCAN": 2.03}, "direct_multiphonon_cross_section_at_300_K_cm²": {"HSE06": 3.4e-20, "DD-r²SCAN": 1.6e-18, "HISS": 1.1e-18, "r²SCAN": 3.3e-21}, "its_range_among_the_hybrids_in_decades": 1.7, "in_HSE06": {"coupling_eV_per_u½Å": 0.025, "coupling_taken_at": "Ge_Al–La_Al(-3)", "Sommerfeld_factor_at_300_K": 0.00023, "coefficient_at_300_K_cm³_per_s": 6.3e-13, "cross_section_cm²": {"150 K": 9.1e-22, "450 K": 2.1e-19}, "its_activation_energy_near_300_K_eV": 0.13}}, "hole_capture": {"reaction": "Ge_Al–La_Al(-3) + h⁺ → Ge_Al–La_Al(-2)", "centre": "attractive", "energy_released_eV": {"HSE06": 7.32, "DD-r²SCAN": 8.43, "HISS": 7.98, "r²SCAN": 6.59}, "barrier_on_the_curves_eV": {"HSE06": "over 2.5", "DD-r²SCAN": "over 2.5", "HISS": "over 2.5", "r²SCAN": "over 2.5"}, "Marcus's_barrier_eV": {"HSE06": "over 2.5", "DD-r²SCAN": "over 2.5", "HISS": "over 2.5", "r²SCAN": "over 2.5"}, "emitted_light_eV": {"HSE06": 5.82, "DD-r²SCAN": 6.82, "HISS": 6.35, "r²SCAN": 5.12}, "its_width_at_0_K_eV": {"HSE06": 0.63, "DD-r²SCAN": 0.63, "HISS": 0.63, "r²SCAN": 0.62}, "absorbed_light_that_frees_the_carrier_eV": {"DD-r²SCAN": 10.13}, "doubts_on_the_cross_section": "In HSE06 the capture releases over three times its relaxation energy, where one vibration gives far too little, and other routes usually take over. An attractive centre often captures much faster through its hydrogen-like states.", "direct_multiphonon_cross_section_at_300_K_cm²": {"HSE06": "under 1e-24", "DD-r²SCAN": "under 1e-24", "HISS": "under 1e-24", "r²SCAN": "under 1e-24"}, "in_HSE06": {"coupling_eV_per_u½Å": 0.031, "coupling_taken_at": "Ge_Al–La_Al(-2)", "Sommerfeld_factor_at_300_K": 46.0}}, "agreement_between_methods": {"the_level_lies": {"in the gap's upper half": "HSE06, DD-r²SCAN, HISS and r²SCAN"}, "the_lower_barrier_on_the_curves_is": {"the electron's": "HSE06, DD-r²SCAN, HISS and r²SCAN"}, "the_electron's_capture_is": {"not inverted": "HSE06, HISS and r²SCAN", "inverted": "DD-r²SCAN"}, "the_hole's_capture_is": {"inverted": "HSE06, DD-r²SCAN, HISS and r²SCAN"}, "range_of_λ_among_the_hybrids_as_percent_of_its_mean": 9}, "atoms_in_HSE06": {"orbital_that_takes_the_carrier": "By Löwdin's projections at x = 0.5 and one k-point, which can make like atoms differ, it has 55% on Ge1 (mostly p), 13% on La1 (mostly d) and 8% on Al1 (mostly p), and 1% on the half of the atoms that is furthest from the defect.", "bonds_and_near_distances_that_change_most_Å_from_-2_to_-3": ["O12–Al1 2.048 → 2.418", "Al1–O11 2.039 → 2.389", "Al1–O13 2.035 → 2.361", "O9–La1 3.175 → 3.293", "O8–La1 3.107 → 3.206", "O10–La1 3.391 → 3.480"], "columns": "atom | place at x = 0, in Å from the defect's middle | move to x = 1, in Å | moments at x = 0 and 1, in μB | Bader charges likewise", "nearest_atoms": ["La1 | 1.04 0.59 0.84 | -0.09 -0.04 -0.07 | 0.09 0.00 | 2.05 2.00", "Ge1 | -1.04 -0.59 -0.84 | 0.02 0.01 -0.06 | 0.47 0.00 | 0.84 0.20", "O1 | -3.05 -0.49 -0.87 | 0.01 0.00 0.01 | 0.02 0.00 | -1.66 -1.66", "O2 | -0.07 1.16 -1.10 | 0.00 0.04 -0.06 | 0.03 0.00 | -1.60 -1.60", "O3 | 0.21 -1.18 1.54 | 0.00 -0.02 0.05 | 0.04 0.00 | -1.59 -1.60", "O4 | -0.17 -2.47 -0.88 | 0.01 -0.01 -0.01 | 0.01 0.00 | -1.68 -1.68", "O5 | 0.35 2.61 1.32 | 0.01 -0.01 0.01 | 0.00 0.00 | -1.65 -1.66", "O6 | 3.25 0.61 1.32 | -0.04 -0.01 0.00 | 0.00 0.00 | -1.66 -1.68", "O7 | -2.03 -2.06 -3.05 | -0.04 -0.10 -0.04 | 0.05 0.00 | -1.74 -1.75", "Al1 | -1.09 -0.61 -3.76 | -0.01 0.00 0.42 | 0.06 0.00 | 2.57 2.50", "O8 | 2.04 -0.75 3.46 | 0.01 -0.01 0.02 | 0.00 0.00 | -1.72 -1.73", "O9 | 2.18 2.10 3.39 | 0.01 0.00 0.01 | 0.00 0.00 | -1.72 -1.73", "O10 | 2.73 3.49 1.29 | 0.00 0.00 0.00 | 0.00 0.00 | -1.73 -1.73", "O11 | -0.36 -1.89 -5.18 | 0.02 -0.03 -0.02 | 0.00 0.00 | -1.73 -1.72", "O12 | -0.36 0.64 -5.21 | 0.03 0.03 -0.03 | 0.00 0.00 | -1.73 -1.72", "O13 | -2.54 -0.61 -5.18 | -0.03 0.01 -0.01 | 0.00 0.00 | -1.73 -1.72"]}, "curves_in_HSE06": {"columns": "x | Q in u½Å | the cell's energy in eV above its own minimum, of Ge_Al–La_Al(-2) | of Ge_Al–La_Al(-3). Brackets mark a point that the curve leaves out, as one charge's electrons are changing their state there or before it, and a dash one that wasn't obtained.", "points": ["-1.13 | -3.40 | 2.634 | (4.746)", "-0.88 | -2.64 | 1.437 | (3.540)", "-0.62 | -1.85 | 0.639 | (2.623)", "-0.34 | -1.03 | 0.177 | 1.886", "0.00 | 0.00 | 0.000 | 1.147", "0.25 | 0.75 | 0.077 | 0.704", "0.50 | 1.50 | 0.291 | 0.346", "0.75 | 2.25 | 0.631 | 0.097", "1.00 | 3.00 | 1.107 | 0.000", "1.31 | 3.93 | 1.943 | 0.194", "1.53 | 4.60 | 2.785 | 0.636", "1.76 | 5.28 | 3.941 | 1.438", "1.98 | 5.94 | 5.443 | 2.643"]}, "host_crystal": {"primitive_cell_Å": ["-4.7596 0.0000 0.0000", "2.3798 -4.1219 0.0000", "-2.3798 1.3740 4.3321"], "supercell_matrix": [[-2, -3, -1], [0, 2, -1], [3, 0, -1]], "nearest_image_Å": 12.7, "means_over_directions_in_r²SCAN": {"optical_permittivity": 3.1, "static_permittivity": 10.1, "mean_longitudinal_optical_phonon_meV": 108}, "masses_of_one_band_and_valley_in_HSE06": {"electron": {"density_of_states": 0.38, "harmonic_mean": 0.38}, "hole": {"density_of_states": 2.1, "harmonic_mean": 0.9}}}, "notes_on_the_results": {"notes_with_values_in_HSE06_unless_they_name_another_method": ["Ge_Al–La_Al(-2) is never the lowest charge (a negative U), by at least 0.10 eV: -1 and -3 are equal at 7.43 eV from the valence band's edge."]}, "run_times": ["HSE06 relaxation and search for lower electronic states in our DFT code, 3 runs (190 atoms): 21 to 32 s each on one H100.", "HSE06 in our DFT code: both charges' relaxations, the points of both curves, and the searches for lower electronic states (190 atoms): 164 s on one H100.", "HSE06 relaxation of the perfect supercell, and band edges in the primitive cell, in our DFT code (190 atoms): 22 s on one H200.", "HSE06 electron–phonon couplings with the band edges in our DFT code (190 atoms): 119 s on one H100.", "DD-r²SCAN in our DFT code: both charges' relaxations, the points of both curves, and the searches for lower electronic states (190 atoms): 226 s on one H100.", "DD-r²SCAN relaxation of the perfect supercell, and band edges in the primitive cell, in our DFT code (190 atoms): 14 s on one H200.", "HISS in our DFT code: both charges' relaxations, the points of both curves, and the searches for lower electronic states (190 atoms): 326 s on one H100.", "HISS relaxation of the perfect supercell, and band edges in the primitive cell, in our DFT code (190 atoms): 28 s on one H200.", "r²SCAN in our DFT code: both charges' relaxations, the points of both curves, and the searches for lower electronic states (190 atoms): 733 s on 32 vCPUs (AMD EPYC 9755).", "r²SCAN relaxation of the perfect supercell, and band edges in the primitive cell, in our DFT code (190 atoms): 12 s on 32 vCPUs (AMD EPYC)."]}